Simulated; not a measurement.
{"conductor": "Al (fcc)", "boundary": "Σ59 (7-13)[11-2] symmetric tilt boundary", "disorientation_deg": 46.0, "series": ["The resistance of grain boundaries in Al (fcc): symmetric tilt about [11-2]", "The resistance of the Σ59 (7-13)[11-2] symmetric tilt boundary in cubic conductors"], "method": "Landauer transmission at zero bias between two semi-infinite perfect crystals, from plane-wave PAW DFT in our DFT code, in r²SCAN, PBEsol and LAK (the meta-GGA of Lebeda, Aschebrock and Kümmel), all on one structure. The junction's potential comes from a slab of 96 atoms, with about 15 Å or more of each crystal, k-points that span 38 Å or more, a Gaussian smearing of 0.1 eV and no search for lower electronic states. Each crystal's potential comes from a bulk run of its own. The plane waves fade out smoothly around 300 eV in r²SCAN, 300 eV in PBEsol and 570 eV in LAK. The conductance per area, G, is averaged over the electrons' energies at 300 K, with the atoms at rest, and is summed over 1,062 inequivalent k-points in r²SCAN, which the program refined. With G₁ and G₂ the perfect crystals' ballistic conductances, the specific resistance is 1/G − (1/G₁ + 1/G₂)/2, a formula that takes the arriving electrons' directions to be randomised. 1 fΩ m² is 10⁻¹⁵ Ω m². In r²SCAN, PBEsol and LAK we left out the program's second self-consistent run, at 300 K and on refined k-points.", "structure_found_by": "The clean boundary is flat, ordered and at 0 K. 1,619 trials on interatomic potentials, ranked by the learned potential PET-MAD, proposed its forms. r²SCAN relaxed the best in a periodic bicrystal, whose boundaries are about 14 Å apart, and this is the lowest that ended soundly, or the simplest that ties with it. It was then set between two perfect crystals at r²SCAN's lattice, which were held at the offset of that bicrystal's grains, and r²SCAN relaxed the 20 Å between them again, in a slab with about 7 Å or more of each.", "tests": "On 15 ordered grain boundaries in 11 conductors, 25 Å of each crystal in the slab changed the resistance by at most 0.5%. Relaxing a region about 10 Å thicker around each of those boundaries changed its resistance by at most 2%. As a second code, SIESTA with TBtrans repeated 200 of our smaller ordered boundaries in PBEsol, on the same structures and by the same formula. Of those, 95 had a guest, and 183 were drawn at random. It gave no result on 2 more. Our DFT code's whole resistance differed from SIESTA's by a median 1.3%, and by at most 20%.", "lab_check": "This method missed its lab check. As a share of what measured polycrystals show for each boundary crossed, which is itself uncertain by up to twofold, the median resistance of clean coincidence boundaries was about 90% in Al, 20% in Cu and 20% in Ni. Against less certain measurements it was about 50% in Au and 80% in Mo. Aluminium's coherent twin resisted 9 times as much as in its one measurement, in each of two programs. Earlier studies by this method missed too, as real boundaries in bulk metals resisted more than the calculated ones.", "results": {"r²SCAN": {"specific_resistance_fOhm_m2": 0.356, "conductance_per_fOhm_m2": 0.9457, "perfect_crystal's_ballistic_conductance_per_fOhm_m2": 1.43, "percent_of_channels_reflected": 33.6, "program's_estimate_of_the_k_sum's_error_in_the_conductance_percent": 0.7}, "PBEsol": {"specific_resistance_fOhm_m2": 0.315, "conductance_per_fOhm_m2": 1.021, "perfect_crystal's_ballistic_conductance_per_fOhm_m2": 1.51, "percent_of_channels_reflected": 32.1, "program's_estimate_of_the_k_sum's_error_in_the_conductance_percent": 0.6}, "LAK": {"specific_resistance_fOhm_m2": 0.366, "conductance_per_fOhm_m2": 0.9241, "perfect_crystal's_ballistic_conductance_per_fOhm_m2": 1.4, "percent_of_channels_reflected": 33.9, "program's_estimate_of_the_k_sum's_error_in_the_conductance_percent": 0.6}}, "range_across_methods_as_percent_of_their_mean": 14.9, "resistivity_that_one_such_boundary_across_a_line_every_10_nm_would_add_uOhm_cm": {"r²SCAN": 3.56, "PBEsol": 3.15, "LAK": 3.66}, "copper_calculated_likewise": {"boundary": "Σ59 (7-13)[11-2] symmetric tilt boundary", "specific_resistance_fOhm_m2": {"r²SCAN": 0.151, "PBEsol": 0.149, "LAK": 0.156}, "this_boundary's_over_that": {"r²SCAN": 2.4, "PBEsol": 2.1, "LAK": 2.3}}, "the_boundary": {"about": "In r²SCAN, for the clean boundary in the periodic bicrystal. A bond joins atoms within 3.41 Å. An atom is disturbed if its neighbours lie, as a root mean square, over a tenth of the shortest bond from their places in either grain.", "lattice_constants_A": [3.995, 3.995, 3.995], "energy_J_m2": 0.649, "excess_volume_A3_per_A2": 0.48, "repeat's_area_A2": 30.6, "the_boundary's_plane_is": "a mirror", "disturbed_atoms_per_nm2": 26.1, "net_bonds_missing_per_nm2": 13.1, "shortest_distances_A": {"bicrystal": {"Al–Al": 2.52}, "bulk": {"Al–Al": 2.82}}}, "its_electrons": {"method": "r²SCAN", "percent_reflected_at_0.15_eV_below_the_Fermi_level_at_it_and_0.15_eV_above": [32, 34, 34]}, "structure": {"repeat_in_the_plane_A": [[4.8924, 0.0, 0.0], [0.8154, 6.2632, 0.0]], "lower_crystal": {"fills_the_heights_below_A": 3.881, "vectors_A": [[-4.8924, 0.0, 0.0], [-0.8154, -6.2632, 0.0], [-0.8154, 2.6539, 0.5201]], "atoms_A": [["Al", 0.815, 1.805, 6.741]]}, "atoms_between_A": [["Al", 1.623, 1.067, 4.147], ["Al", 0.798, 3.725, 4.665], ["Al", 4.06, 0.112, 5.179], ["Al", 3.238, 2.768, 5.7], ["Al", 2.418, 5.419, 6.223], ["Al", 0.785, 1.817, 6.743], ["Al", 4.858, 4.459, 7.272], ["Al", 3.232, 0.862, 7.762], ["Al", 2.41, 3.514, 8.308], ["Al", 1.588, 6.178, 8.809], ["Al", 4.86, 2.551, 9.371], ["Al", 4.034, 5.216, 9.864], ["Al", 2.431, 1.561, 10.344], ["Al", 1.598, 4.312, 10.898], ["Al", 4.812, 0.585, 11.496], ["Al", 4.05, 3.379, 11.963], ["Al", 3.154, 5.903, 12.612], ["Al", 1.585, 2.385, 12.743], ["Al", 0.699, 4.932, 14.002], ["Al", 3.989, 1.486, 14.002], ["Al", 1.585, 2.385, 15.261], ["Al", 3.154, 5.903, 15.392], ["Al", 4.05, 3.379, 16.041], ["Al", 4.812, 0.585, 16.508], ["Al", 1.598, 4.312, 17.106], ["Al", 2.431, 1.561, 17.66], ["Al", 4.034, 5.216, 18.14], ["Al", 4.86, 2.551, 18.633], ["Al", 1.588, 6.178, 19.195], ["Al", 2.41, 3.514, 19.696], ["Al", 3.232, 0.862, 20.242], ["Al", 4.858, 4.459, 20.732], ["Al", 0.785, 1.817, 21.261], ["Al", 2.418, 5.419, 21.781], ["Al", 3.238, 2.768, 22.304], ["Al", 4.06, 0.112, 22.825], ["Al", 0.798, 3.725, 23.339], ["Al", 1.623, 1.067, 23.857]], "upper_crystal": {"fills_the_heights_above_A": 24.123, "vectors_A": [[4.8924, 0.0, 0.0], [0.8154, 6.2632, 0.0], [0.8154, -2.6539, 0.5201]], "atoms_A": [["Al", 4.892, 4.459, 20.743]]}}, "run_times": ["r²SCAN relaxation between two leads, in our DFT code (64 atoms): 14 s on 32 vCPUs (AMD EPYC).", "r²SCAN transmission in our DFT code (96 atoms): 45 s on one H100.", "PBEsol transmission in our DFT code (96 atoms): 40 s on one H100.", "LAK transmission in our DFT code (96 atoms): 53 s on one H100."]}